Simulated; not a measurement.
{"formula": "Cs3TiCl6", "space_group": "C2/c", "property": "refractive index and optical absorption", "method": {"name": "r²SCAN+U+rVV10 by independent particles, moved to HSE06's gap, without excitons, local fields, phonons or spin–orbit coupling", "program": "dft", "known_error": "We have no test on magnets, and in our tests on 54 other crystals with direct gaps over 1.2 eV, it missed the refractive index measured below the gap by 3% on average."}, "notes": ["In a magnet one shift for all transitions is crude, and those within an ion's own shell, which colour many such crystals, are missing.", "The onsets share the error of HSE06's gap. In our tests on 44 magnetic insulators of 3d metals, HSE06 missed the measured gap, mostly an edge of absorption, by 0.7 eV on average, and was usually too wide.", "The remaining notes are on the crystal's structure and ground state.", "In our tests on five chlorides and bromides, the gap in r²SCAN with a U was up to 1.5 eV too narrow.", "r²SCAN+U+rVV10 can choose the wrong magnetic order, or give one to a crystal that really has none.", "A U can give moments to a compound with one d electron that really has none, as it does the metal SrVO₃, and VO₂, whose ions really pair."], "caution": "The crystal's structure or ground state is in some doubt; see the notes after the results.", "structure": {"cell": {"a": 26.255, "b": 7.906, "c": 12.581, "beta": 100.24}, "sites": [["Cs", "8f", 0.0519, 0.2544, 0.931], ["Cs", "8f", 0.1531, 0.3158, 0.6452], ["Cs", "8f", 0.162, 0.19, 0.298], ["Ti", "4c", 0.25, 0.25, 0], ["Ti", "4e", 0, 0.2212, 0.25], ["Cl", "8f", 0.053, 0.4458, 0.1868], ["Cl", "8f", 0.053, 0.0052, 0.6865], ["Cl", "8f", 0.0548, 0.2239, 0.4247], ["Cl", "8f", 0.1772, 0.4347, 0.9225], ["Cl", "8f", 0.185, 0.0502, 0.0358], ["Cl", "8f", 0.2497, 0.1188, 0.8226]], "relaxed_in": "r²SCAN+U+rVV10 (U = 1.4 eV on Ti)", "starting_structure": "a calculated one from the Materials Cloud three-dimensional crystals database, as copied in the data set Massive Atomic Diversity"}, "values": {"refractive_index_at_long_wavelengths": 1.71, "electronic_permittivity": 2.92, "refractive_index_at_589_nm": 1.74, "refractive_index_at_589_nm_by_polarisation": {"at 27° from c": 1.73, "along b": 1.73, "at 37° from a": 1.75}, "birefringence_at_long_wavelengths": 0.011, "birefringence_at_589_nm": 0.013, "abbe_number": 34, "onset_of_direct_absorption_at_1_per_μm_eV": 4.74, "onset_above_band_gap_eV": 1.93, "onset_of_direct_absorption_at_10_per_μm_eV": 4.91, "direct_absorption_at_589_nm_per_μm": 0, "efficiency_of_an_ideal_solar_cell_0.5_μm_thick_by_direct_absorption_percent": 0.4}, "ground_state": {"method": "r²SCAN+U+rVV10", "program": "dft", "energy_above_hull_meV_per_atom": 0, "magnetic_order": "ferromagnetic", "kind_of_order_is_decided_in_this_method": false}, "notes_on_the_results": {"notes": ["Every transition is moved up by 1.01 eV, which makes the least direct gap 2.84 eV, as in HSE06. The band gap in HSE06 is 2.82 eV, and without phonons nothing is absorbed between the two.", "The transition across r²SCAN+U+rVV10's least direct gap, at Γ, is forbidden or nearly so: its Kane energy 2|p|²/m is under 0.01 eV. The first transition at that point whose mean Kane energy is 1 eV or more lies 2.54 eV higher.", "Direct absorption that is under 1 per μm, but can still matter in a thick piece, begins at the least direct gap of 2.84 eV.", "The polarisations' onsets lie close together: their spread, from where one reaches 1 per μm to where all do, is 0.03 eV.", "Up to 10 eV, the mean ε₂, smoothed by 0.1 eV, has peaks of 1.2 at 5.4 eV, 1.5 at 6.0 eV, 2.0 at 7.0 eV and 2.8 at 8.2 eV.", "Sunlight (AM1.5G) offers 3.0 mA/cm² above the band gap of 2.82 eV, of which a film 500 nm thick on a mirror, with no reflection at its front, absorbs 0.2. With only the radiative loss of a perfect absorber with that gap, a film's efficiency would be 0.4%.", "The remaining notes are on the crystal's structure and ground state.", "The magnetic order is undecided, since the lowest states are too close to rank with confidence. The spins lie 7.2 Å or more apart and hardly couple, so they would be paramagnetic at all but the lowest temperatures."]}, "run_times": {"this_property": ["HSE06 single point with band energies (40 atoms, 6 k-points, bands at 4 k-points, spin-polarised): 1.9 min on 32 vCPUs (AMD EPYC).", "r²SCAN+U+rVV10 single point with independent-particle optics (40 atoms, 48 k-points, 405 bands, k·p interpolation between the k-points, spin-polarised): 4.1 min on 16 vCPUs (AMD EPYC).", "r²SCAN+U+rVV10 single point with independent-particle optics (40 atoms, 48 k-points, 1 k-point for the optics, 97 empty bands, spin-polarised): 7.5 min on 16 vCPUs (AMD EPYC).", "Together these used 4.1 vCPU-hours."]}}